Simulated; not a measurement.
{"formula": "PrYCu2O2S2", "space_group": "P4mm", "property": "relaxed structure and formation energy", "method": {"name": "r²SCAN", "program": "our DFT code", "known_error": "On compounds of trivalent lanthanides with 4f in the core in our tests, it missed measured volumes by 1.5% and five formation enthalpies by 0.1 eV per atom on average. Its competing phases and elements may have used any of our builds. Put on one zero, their energies agreed within 0.13 meV per atom in nine of ten, but about one magnetic run in fifty ended in another state."}, "notes": ["A learned potential took the relaxation's first steps, and DFT finished it. No distortion of lower symmetry was looked for, except any that an order of spins or orbitals brings, so the crystal may be unstable against one.", "The hull is built from a list of measured and predicted phases of these elements, in the same method. Most of those were relaxed by a learned potential and then loosely by DFT, which in a few left the potential's cell as it was.", "A label such as S1 counts that element's sites, in the structure's order.", "Our list of phases has no other structure of this formula, so none was compared.", "Pr is calculated as trivalent, with its 4f electrons held in the core, so their moment and levels are left out. Its PAW file is pslibrary's, regenerated with an added f projector that was set by agreement with VASP.", "Holding 4f in the core leaves false steps in formation energy from one lanthanide to the next. In our tests against measurement, and relative to La₂O₃, the sesquioxides in plain r²SCAN are bound too weakly by 0.4 eV for each Pr, 0.25 for Nd and 0.1 for Sm, and too strongly by up to 0.1 for Tb to Er and 0.2 for Tm. Gd's and Lu's, with 4f in the valence, are 0.15 and 0.2 too weak on that scale. The steps are smaller in alloys. The energy above the hull mostly cancels these steps. A frozen 4f shell overstates the lanthanides' contraction. In our r²SCAN tests against measured cells, insulators' volumes were typically 2% too large with Pr or Nd and 1 to 2% too small with Dy to Tm, against 0.5% too large with Y, La or Lu. Pr's filled 4f level can really lie above the anions' bands, and narrow the gap greatly. Pr₂O₃'s measured optical gap is 3.9 eV (quoted by Boust et al., arXiv:2110.00400), while in our test HSE06 gave 5.3 with Pr's 4f shell frozen.", "r²SCAN puts Cu's and Ag's filled d levels too high, so such a compound's gap is typically 0.6 to 1.1 eV too narrow, and can close."], "values": {"formation_energy_eV_per_atom": -2.195, "energy_above_hull_meV_per_atom": 27, "band_gap_eV": 1.95, "gap_is_direct": true, "least_direct_gap_eV": 1.95, "density_g_per_cm3": 5.92, "volume_Å3_per_atom": 15.89, "magnetic_order_without_4f_moments": "none", "dimensions_of_bonding": 3, "is_polar": true, "nearest_neighbours_Å": {"Y–O": 2.22, "Pr–O": 2.34, "Cu–S": 2.37}, "neighbours": {"Pr": "4 O at 2.34 Å and 4 S at 3.17 Å", "Y": "4 O at 2.22 Å and 4 S at 3.20 Å", "Cu": "4 S (2 at 2.37 and 2 at 2.43 Å) and 4 Cu at 2.75 Å [CuS₄ tetrahedron]", "O": "2 Y at 2.22 Å and 2 Pr at 2.34 Å", "S1": "4 Cu at 2.37 Å and 4 Y at 3.20 Å", "S2": "4 Cu at 2.43 Å and 4 Pr at 3.17 Å"}, "shortest_distances_of_other_pairs_Å": {"Y–Cu": 3.57, "Pr–Cu": 3.6, "Pr–Y": 3.64, "Pr–Pr": 3.89, "Y–Y": 3.89}, "lowest_mixture_of_other_formulas": [{"formula": "Cu3S2", "space_group": "P-42_1m", "share_of_atoms": 0.312, "formation_energy_eV_per_atom": -0.267, "structure_is_by_analogy": true}, {"formula": "Pr2O2S", "space_group": "P-3m1", "share_of_atoms": 0.312, "formation_energy_eV_per_atom": -3.328, "structure_is_from": "the Materials Project"}, {"formula": "Y2O2S", "space_group": "P-3m1", "share_of_atoms": 0.312, "formation_energy_eV_per_atom": -3.516, "structure_is_from": "the Materials Project"}, {"formula": "Cu", "share_of_atoms": 0.062}], "energy_above_that_mixture_meV_per_atom": 27}, "structure": {"cell": {"a": 3.885, "c": 8.42}, "sites": [["Pr", "1a", 0, 0, 0], ["Y", "1b", 0.5, 0.5, 0.2837], ["Cu", "2c", 0.5, 0, 0.6401], ["O", "2c", 0.5, 0, 0.1557], ["S", "1a", 0, 0, 0.4784], ["S", "1b", 0.5, 0.5, 0.8127]], "relaxed_in": "r²SCAN", "before_relaxation": {"source": "a calculated one from the Open Quantum Materials Database", "space_group": "P4mm", "cell": {"a": 3.887, "c": 8.4}, "sites": [["Pr", "1a", 0, 0, 0], ["Y", "1b", 0.5, 0.5, 0.2856], ["Cu", "2c", 0.5, 0, 0.6435], ["O", "2c", 0.5, 0, 0.1551], ["S", "1a", 0, 0, 0.4789], ["S", "1b", 0.5, 0.5, 0.8153]]}}, "notes_on_the_results": {"notes": ["Through its 4 O and 4 S, Pr shares faces with 4 Pr, edges with 4 Y and 4 Cu, and corners with 4 Pr and 8 Cu. Through its 4 O and 4 S, Y shares faces with 4 Y, edges with 4 Pr and 4 Cu, and corners with 4 Y and 8 Cu. Through its 4 S, Cu shares edges with 2 Pr, 2 Y and 4 Cu, and corners with 4 Pr, 4 Y and 4 Cu (Cu–S–Cu 106 to 110°).", "The formation energy is relative to double hcp Pr, hcp Y (ferromagnetic in r²SCAN, unlike the real metal; the moments lower that metal by about 40 meV per Y atom), fcc Cu, O₂ molecules and orthorhombic S₈.", "No moments survive from a start with parallel spins.", "The band gap is direct, at Γ."]}, "run_times": {"relaxation_and_ground_state": ["The learned potential PET-OMat, first guess at the structure, which DFT may not use (8 atoms): 11 s on 4 vCPUs (AMD EPYC).", "Our DFT code, r²SCAN single point, 2 runs (8 atoms): 14 s (72 k-points, spin-polarised) and 18 s (294 k-points) on 4 vCPUs (Intel Xeon).", "Our DFT code, r²SCAN relaxation (8 atoms, 72 k-points, 6 steps): 20 s on 4 vCPUs (Intel Xeon).", "Our DFT code, r²SCAN single point with band energies, 2 runs (8 atoms, 72 k-points): 10 s (bands at 3 k-points) and 21 s (bands at 63 k-points) on 4 vCPUs (Intel Xeon).", "Together these used 6.3 vCPU-minutes."]}}